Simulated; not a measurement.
{"formula": "AgNiCrF6", "space_group": "P-31c", "property": "electronic permittivity and Born charges", "method": {"name": "HSE06 perturbation theory, with the ions held, on the structure from r²SCAN+U (U = 2.4 eV on Ni and 1 eV on Cr), in its magnetic order", "program": "dft", "known_error": "In our tests of HSE06 on 15 magnetic insulators, beside four in which it gave no value or didn't finish, the electronic permittivity was typically 6% from the measured one, and no crystal's mean error was much over 10%, except in two compounds of Eu, whose values were 20 and 51% too high."}, "notes": ["The indices and the reflectance, at normal incidence, hold well below the gap and above the vibrations, and the polarisability is by Clausius and Mossotti's relation. A single permittivity is a mean over directions, and the single index and the reflectance follow from the mean electronic permittivity. The principal indices are listed lowest first, and the birefringence is their spread.", "Tensors have x along a and y in the plane of a and b, and a Born tensor is that of the atom at its site's listed position, with a row for each direction of the field.", "The structure's stability wasn't tested in HSE06.", "The remaining notes are on the crystal's structure and ground state.", "In our tests on five chlorides and bromides, the gap in r²SCAN with a U was up to 1.5 eV too narrow. We have tested no fluoride, whose gap may be several eV too narrow.", "r²SCAN+U can choose the wrong magnetic order, or give one to a crystal that really has none."], "caution": "The crystal's structure or ground state is in some doubt; see the notes after the results.", "structure": {"cell": {"a": 5.212, "c": 10.395}, "sites": [["Ag", "2b", 0, 0, 0], ["Ni", "2c", "1/3", "2/3", 0.25], ["Cr", "2d", "2/3", "1/3", 0.25], ["F", "12i", 0.0134, 0.3723, 0.6485]], "relaxed_in": "r²SCAN+U (U = 2.4 eV on Ni and 1 eV on Cr)", "starting_structure": "a calculated one from the Alexandria database"}, "values": {"electronic_permittivity": 2.41, "refractive_index": 1.55, "principal_refractive_indices": [1.517, 1.568, 1.568], "birefringence": 0.051, "reflectance_below_the_gap": 0.047, "electronic_polarisability_Å3_per_formula_unit": 9.31, "electronic_permittivity_tensor": [[2.46, 0, 0], [0, 2.46, 0], [0, 0, 2.3]], "born_charges_e": [{"site": "Ag", "mean": 1.41, "tensor": [[1.31, -0.02, 0], [0.02, 1.31, 0], [0, 0, 1.6]]}, {"site": "Ni", "mean": 2.08, "tensor": [[2.35, 0, 0], [0, 2.35, 0], [0, 0, 1.53]]}, {"site": "Cr", "mean": 3.07, "tensor": [[3.34, 0, 0], [0, 3.34, 0], [0, 0, 2.53]]}, {"site": "F", "mean": -1.09, "tensor": [[-1.19, -0.28, 0.06], [-0.31, -1.15, -0.42], [0.04, -0.41, -0.94]]}]}, "ground_state": {"method": "r²SCAN+U", "program": "dft", "energy_above_hull_meV_per_atom": 27, "magnetic_order": "ferrimagnetic", "kind_of_order_is_decided_in_this_method": false}, "notes_on_the_results": {"notes": ["The remaining notes are on the crystal's structure and ground state.", "The magnetic order is undecided, since the lowest states are too close to rank with confidence.", "The gap depends on the order: in r²SCAN+U and on the same k-points, another state, with opposed spins and no net moment, has a gap that is 0.16 eV wider."]}, "run_times": {"this_property": ["HSE06 single point (18 atoms, 12 k-points, spin-polarised): 13 s on 16 vCPUs (AMD EPYC).", "HSE06 DFPT permittivity and Born charges with their ground state (18 atoms, 12 k-points, further k-points of its own for the field's response, spin-polarised): 4.6 min on 16 vCPUs (Intel Xeon).", "Together these used 77 vCPU-minutes."]}}